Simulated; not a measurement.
{"formula": "Na3NdTm2Se6", "space_group": "C2/m", "property": "effective masses", "method": {"name": "r²SCAN+rVV10 without spin–orbit coupling or phonons, as the bare bands' conductivity masses, averaged over each edge's carriers at 300 K", "program": "Our DFT code and BoltzTraP2 26.3.1", "known_error": "We have no test with 4f electrons in the core, and in our tests against HSE06 with spin–orbit coupling, r²SCAN's mean masses were 8% off for the electrons of 12 semiconductors and 13% off for the holes of nine, which were mostly too light."}, "notes": ["A carrier's mass is the harmonic mean over directions.", "The distance to the next band is the least at one k-point, among the states within 0.1 eV of the edge.", "Real 4f levels, which are left out, can lie within the gap, and then take the place of a band edge.", "Coordinates of k are in the reciprocal axes of the conventional cell.", "The remaining notes are on the crystal's structure and ground state.", "Nd and Tm are calculated as trivalent, with their 4f electrons held in the core, so those moments and levels are left out. Their PAW files are pslibrary's, regenerated with an added f projector that was set by agreement with VASP.", "Tm's empty 4f level may really lie below the conduction band, and narrow the gap.", "The gap in r²SCAN+rVV10 is usually too narrow, unless a real 4f level lies inside it."], "values": {"electron_mass_mₑ": 0.5, "electron_masses_by_direction_mₑ": {"along a": 0.45, "along b": 0.45, "normal to the ab plane": 0.66}, "electron_density_of_states_mass_mₑ": 1.3, "effective_density_of_conduction_states_at_300_K_per_cm3": 3.8e+19, "conduction_bottom_at": "zone-boundary point k = (0.5, 0.5, −0.5)", "distance_to_the_next_conduction_band_eV": 0.36, "hole_mass_mₑ": 0.8, "hole_masses_by_direction_mₑ": {"along b": 0.6, "along a": 0.6, "normal to the ab plane": 2.4}, "hole_density_of_states_mass_mₑ": 1.5, "effective_density_of_valence_states_at_300_K_per_cm3": 4.4e+19, "valence_top_at": "Γ", "distance_to_the_next_valence_band_eV": 0.0}, "structure": {"cell": {"a": 7.13, "b": 12.352, "c": 7.267, "beta": 109.14}, "sites": [["Na", "2a", 0, 0, 0], ["Na", "4g", 0, 0.3357, 0], ["Nd", "2d", 0, 0.5, 0.5], ["Tm", "4h", 0, 0.167, 0.5], ["Se", "4i", 0.2327, 0, 0.7333], ["Se", "8j", 0.2503, 0.3275, 0.7328]], "relaxed_in": "r²SCAN+rVV10", "starting_structure": "a calculated one from the Alexandria database"}, "ground_state": {"method": "r²SCAN+rVV10", "program": "our DFT code", "energy_above_hull_meV_per_atom": 6, "magnetic_order_without_4f_moments": "none"}, "notes_on_the_results": {"notes": ["Two bands meet at the valence top, to within 5 meV."]}, "run_times": {"this_property": ["Our DFT code, r²SCAN+rVV10 single point with band energies, 6 runs (12 atoms, 36 k-points): from 10 s (bands at 284 k-points) to 24 s (bands at 320 k-points) on 16 vCPUs, summing to 99 s.", "BoltzTraP2, band interpolation and Boltzmann transport (12 atoms, 6 bands, 696 irreducible k-points): 24 s on 4 vCPUs (Intel Xeon).", "Together these used 28 vCPU-minutes."]}}